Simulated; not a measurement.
{"formula": "KNaWF6", "space_group": "P-31c", "property": "orbital make-up of the electronic states", "method": {"name": "r²SCAN+U (U = 3 eV on W), with Löwdin's projections of the states", "program": "our DFT code", "known_error": "In our tests on eleven compounds of Cr to Ni, VASP's U, which acts on other orbitals than our DFT code's, gave the d states 1 to 9 points more of the valence edge, in one made the lowest empty state another band's, and moved the d states' centre up by up to 0.4 eV and the anion's p down by up to 0.6 in the five where those were compared, while another choice of orbitals often changes a share by 10 to 60% of itself."}, "notes": ["Our DFT code projects the states on free atoms' orbitals, made orthogonal by Löwdin's method, and our own script averages over energy, so counts and shares are approximate.", "A shell's centre is the mean energy of the middle 80% of its filled states, over all its element's atoms, and its marks are the means around their 10% and 90% points. Its count includes its share of the bonds, so a formally empty shell has one too.", "What a shell has below the lowest energy that is counted, as in the 2s bands of N, O and F, is left out, so its count can be short.", "Energies are from the valence-band top, and states are counted down to −12 eV, or −17 for K 3p. A shell may have gaps between its marks, so its centre is a mean and needn't be a level. Weight in a distant band can pull a mark far out, and the centre too.", "The U lowers the filled states of the shell that it acts on and raises the empty ones, so these figures depend on its size.", "The shares of the highest filled and the lowest empty state are means over any states that are degenerate with them. Those within 0.3 eV can differ, since a flatter band nearby can outweigh that state.", "The rest of the states lies in shells that aren't named, such as most elements' outer s, or in no orbital, as between the atoms. Most metals' empty p shells aren't projected on, so their neighbours' counts and shares take in part of that weight.", "These states are calculated without spin–orbit coupling, which would split W 5d.", "The remaining notes are on the crystal's structure and ground state.", "The gap in r²SCAN+U may be too narrow, but a U on Mo or W can also open a gap in a crystal that is really a metal.", "The magnetic orders were compared without spin–orbit coupling, which is strong on W, and can change which is lowest.", "r²SCAN+U can choose the wrong magnetic order, or give one to a crystal that really has none."], "caution": "The crystal's structure or ground state is in some doubt; see the notes after the results.", "values": {"filled_shells": {"K 3p": {"electrons_per_atom": 6.0, "centre_eV": -12.34, "lower_mark_eV": -12.4, "upper_mark_eV": -12.3}, "W 5d": {"electrons_per_atom": 3.3, "centre_eV": -4.02, "lower_mark_eV": -6.7, "upper_mark_eV": 0.0}, "F 2p": {"electrons_per_atom": 5.6, "centre_eV": -4.92, "lower_mark_eV": -6.5, "upper_mark_eV": -4.0}}, "shares_within_0.3_eV_of_the_valence_band_top_percent": {"W 5d": 63, "F 2p": 34, "the rest": 3}, "shares_within_0.3_eV_of_the_conduction_band_bottom_percent": {"W 5d": 79, "F 2p": 18, "the rest": 3}, "shares_of_the_highest_filled_state_percent": {"W 5d": 63, "F 2p": 35, "the rest": 2}, "shares_of_the_lowest_empty_state_percent": {"W 5d": 78, "F 2p": 17, "the rest": 5}, "other_spins_edge_below_the_valence_band_top_eV": 3.9, "other_spins_edge_above_the_conduction_band_bottom_eV": 0.93, "top_and_bottom_have_opposite_spins": false}, "structure": {"cell": {"a": 5.709, "c": 11.029}, "sites": [["K", "2b", 0, 0, 0], ["Na", "2c", "1/3", "2/3", 0.25], ["W", "2d", "2/3", "1/3", 0.25], ["F", "12i", 0.0428, 0.3877, 0.6474]], "relaxed_in": "r²SCAN+U (U = 3 eV on W)", "starting_structure": "a calculated one from the Alexandria database"}, "ground_state": {"method": "r²SCAN+U", "program": "our DFT code", "energy_above_hull_meV_per_atom": 24, "magnetic_order": "ferromagnetic", "kind_of_order_is_decided_in_this_method": false}, "notes_on_the_results": {"notes": ["The highest energy at which K 3p holds most of the states is −12.26 eV, and the next band begins 5.35 eV above that.", "The remaining notes are on the crystal's structure and ground state.", "The lowest calculated mixture of competing phases rests on the fitted energy of W, with which that metal's compounds are usually off by 0.1 eV for each of its atoms, and seldom by over 0.3. Alloys and other metal-rich compounds of W are left out in r²SCAN+U, and one of them might lower the mixture.", "The magnetic order is undecided, since the lowest states are too close to rank with confidence.", "The electrons with a U may settle in several states, and this is the lowest that a search found in this cell."]}, "run_times": {"this_property": ["Our DFT code, r²SCAN+U single point with density of states (18 atoms, 75 k-points, 605-point k-mesh for the density of states, spin-polarised): 34 s on 16 vCPUs (Intel Xeon)."]}}